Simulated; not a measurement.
{"material": "amorphous SiO₂/largely crystalline HfO₂ with an oxide layer of 50% Dy and 50% Gd, at 3.6×10¹⁴ cations/cm²", "family": "thinner and thicker dipole layers between amorphous silica and largely crystalline hafnia", "design": {"dopant": "Dy", "codopant": "Gd", "share": 50, "cations": 4}, "added_cations_1e14_per_cm2": {"Dy": 1.81, "Gd": 1.81}, "method": "Learned potentials made this structure. NEP89 quenched the two films, and PET-MAD relaxed them, and then, with every mass set to 25 u, melted the middle of the stack at 5000 K, held it at 3200 K for 4.5 ps, cooled it to 1400 K in 9 ps and then to 100 K, and relaxed it. r²SCAN in VASP at 420 eV (PAW, Γ point, dipole correction) then relaxed it for up to 12 steps, towards 0.12 eV/Å. Atoms tagged 0 stayed where the potentials put them, and those tagged 2 moved as one body. A threshold shift is the vacuum step of a blank, which is the same stack with a layer of HfO₂, less this stack's. The learned potential is poor for open 4f shells, so it melted Y in place of Dy, and only the DFT relaxation tells the two apart. There Dy is trivalent, with its 4f electrons held in the core, so their levels are left out of the gap. The learned potential is poor for open 4f shells, so it melted Y in place of Gd, and only the DFT relaxation tells the two apart. There Gd is trivalent, with its 4f electrons held in the core, so their levels are left out of the gap. Our DFT code has no PAW file of Eu, Gd or Yb with 4f in the core, so VASP calculated these cells. The undoped ones are our DFT code's. The blank's layer has as many cations as this one. What HSE06 adds to the blank is taken from a blank with eight. No cell was tested for whether bonds still join the silica to the hafnia.", "check_against_measurements": "At this dose the method failed its check. With La, Al and Y, mean shifts from the blank were 0.165 V off, where predicting no shift gives 0.166, though the three came out in the measured order. From the stack with no layer, which wasn't the check's zero, they were 0.05 V off. The measured values were interpolated or scaled from other doses, and the other elements and quantities are unchecked at this one. Measured with Dy alone, in other stacks: about −0.25 V from a 1 nm cap, of which an unknown share reached the interface (Van Elshocht et al., Journal of Vacuum Science and Technology B 27, 209, 2009). Measured with Gd alone, in other stacks: about −0.35 V from a cap of unknown dose, though +0.11 V without the gate's silicon overlayer (Caraveo-Frescas et al., Applied Physics Letters, 2012).", "limits": "There is no silicon channel, gate metal or fixed charge, and the layer was put at the interface by hand. The potentials have no explicit long-range electrostatics. PET-MAD's energies favour large dipoles more than r²SCAN's do, so it probably exaggerates differences between layers. The slab's free faces can set its gap. The melt's height is fixed by an assumed volume for each oxide, which the added thickness mostly repeats.", "note": "This is one small glass. Its step scatters from glass to glass by 0.6 to 1.2 V, depending on the layer, so only the mean of many is a prediction. A state's shares are of its weight inside VASP's PAW spheres, and another division would give other shares.", "caution": "Some of these results are doubtful; see the notes after them.", "zero_of_the_shifts": "The blank only adds HfO₂ to HfO₂, which should shift nothing, yet its vacuum step lies 0.21 ± 0.05 V from that of the stack with no layer, for an unknown cause. So the zero of these shifts is unsure by about that much, and those from the blank were mostly more negative than the measured ones.", "threshold_shift_of_all_cells_V": {"mean": -0.305, "standard_error": 0.072, "cells": 127, "mean_from_the_stack_with_no_layer": -0.09}, "r2SCAN": {"vacuum_step_hafnia_less_silica_eV": -0.66, "slab_gap_eV": 4.479, "highest_filled_state_shares": {"O": 0.82, "Si": 0.0, "Hf": 0.01, "Gd": 0.04, "Dy": 0.13}, "lowest_empty_state_shares": {"O": 0.17, "Si": 0.01, "Hf": 0.71, "Gd": 0.07, "Dy": 0.04}, "threshold_shift_V": -1.205, "largest_force_left_eV_per_angstrom": 0.171, "dopants": {"Dy": {"effective_coordination_number": 4.57, "oxygen_bond_angstrom": 2.204, "share_of_its_oxygens_on_Si": 0.22, "share_of_its_oxygens_on_Hf": 0.67}, "Gd": {"effective_coordination_number": 5.19, "oxygen_bond_angstrom": 2.263, "share_of_its_oxygens_on_Si": 0.09, "share_of_its_oxygens_on_Hf": 0.82}}, "Si_O_Si_bridges": 47, "oxygens_on_one_Si": 2, "O_O_bonds": 0}, "structure_from_the_learned_potentials": {"cell_angstrom": [10.5, 10.5, 28.0], "elements": "O Si O O Si Si O O O O O Si O Si O Si O O Si O O O O Si Si O Si O Si O Si O O O Si Si O O Si O O O Si O Si O Si Si Si O O O Si Si O O O Si O O O O O O O Si O O O O O O O O O Hf Hf O O O O O O O O Hf O O O O O O O Hf O O O O O O Hf Hf O O O O Hf O Hf Hf O O O Hf Hf O O O O Hf O O O Hf O Hf O O O Hf Hf Hf O Hf O Hf O Hf Hf Hf Hf O O Hf O O Gd Dy O O O O Gd Dy", "tags": "1000001100100110001011011011110010101011100100010011000011100010000010102122111222221221122212122111122111111221111212211121222222222211112211111111111111", "positions_angstrom": [[8.391, 9.476, 9.631], [5.124, 1.172, 6.234], [5.323, 3.706, 8.572], [8.865, 1.651, 5.937], [7.66, 2.62, 6.456], [10.136, 1.412, 6.907], [7.506, 1.625, 12.436], [3.61, 0.498, 10.38], [8.237, 4.099, 6.203], [4.528, 6.225, 8.578], [2.743, 7.734, 12.403], [8.641, 9.618, 8.064], [7.549, 8.554, 5.212], [3.393, 0.944, 11.908], [2.928, 2.496, 12.014], [0.167, 6.698, 8.598], [8.772, 8.165, 7.362], [3.753, 8.69, 9.039], [2.848, 9.955, 9.395], [9.89, 0.076, 7.785], [9.488, 3.395, 12.588], [4.882, 0.991, 12.578], [0.75, 8.021, 7.802], [9.755, 7.443, 11.579], [1.804, 8.883, 11.888], [2.434, 0.303, 8.098], [7.29, 8.758, 10.579], [0.228, 8.553, 12.312], [2.266, 3.518, 10.91], [3.31, 4.309, 9.98], [5.025, 7.752, 8.623], [9.002, 6.321, 5.394], [6.092, 1.789, 10.294], [10.246, 2.674, 7.936], [9.105, 1.852, 12.158], [6.013, 2.256, 8.769], [9.402, 1.748, 10.514], [3.163, 4.462, 7.175], [10.262, 2.784, 9.578], [1.347, 4.5, 11.813], [6.495, 9.883, 11.396], [3.552, 1.296, 5.854], [1.809, 5.321, 6.872], [2.328, 10.372, 12.623], [9.44, 5.14, 6.422], [1.423, 5.681, 8.425], [2.34, 0.419, 6.488], [10.215, 4.561, 11.743], [8.935, 7.883, 5.753], [7.305, 10.165, 7.339], [1.678, 9.327, 10.324], [9.794, 6.003, 12.32], [4.047, 4.688, 8.567], [1.264, 8.144, 6.253], [5.156, 1.198, 7.872], [0.493, 4.634, 6.152], [6.226, 7.897, 9.716], [6.267, 0.951, 11.675], [9.848, 4.266, 10.16], [9.471, 5.82, 7.899], [0.996, 1.225, 6.082], [10.416, 8.448, 5.349], [8.199, 7.881, 11.59], [2.024, 6.709, 6.006], [6.22, 2.295, 5.744], [6.49, 9.203, 6.291], [7.465, 2.416, 8.06], [5.609, 8.139, 7.147], [10.292, 7.172, 10.074], [2.268, 9.375, 5.966], [1.334, 2.585, 9.965], [5.518, 10.246, 5.557], [4.381, 5.066, 22.738], [7.868, 3.153, 16.986], [6.866, 10.314, 20.97], [8.341, 3.315, 22.357], [9.314, 6.848, 18.613], [0.224, 8.661, 18.922], [0.253, 5.087, 19.152], [1.616, 3.312, 20.971], [4.384, 8.564, 22.734], [6.863, 3.316, 20.974], [9.588, 3.323, 20.77], [4.384, 1.564, 22.735], [2.924, 5.069, 18.927], [5.751, 5.066, 21.265], [4.341, 10.317, 20.777], [8.284, 5.064, 18.795], [5.273, 3.387, 17.043], [1.616, 6.811, 20.973], [1.941, 1.56, 22.785], [9.636, 1.567, 22.723], [2.945, 1.615, 18.833], [0.502, 5.062, 21.256], [5.408, 6.968, 17.139], [7.195, 8.566, 22.786], [1.94, 5.059, 22.786], [5.225, 10.07, 17.179], [5.478, 1.558, 19.003], [7.776, 10.302, 17.024], [1.502, 1.641, 17.386], [0.505, 8.561, 21.254], [4.337, 6.817, 20.779], [5.45, 5.062, 19.115], [7.982, 7.002, 17.035], [0.226, 6.728, 17.136], [6.637, 1.572, 17.267], [0.22, 3.348, 17.168], [4.05, 10.407, 15.524], [0.506, 1.561, 21.253], [7.196, 1.564, 22.784], [8.183, 1.523, 18.85], [2.371, 1.338, 15.203], [4.001, 10.254, 18.769], [4.096, 3.363, 18.674], [1.941, 8.563, 22.785], [2.936, 8.465, 18.836], [6.865, 6.814, 20.975], [1.618, 10.312, 20.968], [1.434, 5.066, 17.557], [5.369, 1.405, 15.454], [2.684, 10.273, 17.171], [9.634, 5.067, 22.73], [9.322, 10.362, 18.532], [9.636, 8.563, 22.726], [8.342, 6.813, 22.358], [4.336, 3.32, 20.78], [9.589, 6.816, 20.769], [7.194, 5.064, 22.788], [3.086, 3.311, 22.364], [8.342, 10.313, 22.355], [5.753, 1.564, 21.263], [9.592, 10.315, 20.769], [3.088, 10.311, 22.361], [2.711, 6.706, 16.944], [9.244, 3.266, 18.597], [0.118, 0.09, 16.808], [4.114, 6.782, 18.638], [3.088, 6.811, 22.364], [5.754, 8.565, 21.263], [1.53, 8.412, 17.275], [5.475, 8.566, 19.18], [0.242, 1.508, 19.049], [6.751, 8.548, 17.543], [8.201, 8.625, 18.96], [1.74, 8.712, 15.245], [6.741, 5.12, 17.273], [0.684, 0.016, 14.545], [2.687, 3.418, 16.99], [4.038, 5.129, 14.538], [9.935, 0.852, 13.065], [4.639, 8.814, 14.681], [3.331, 7.154, 14.46], [3.964, 3.186, 15.162]]}, "structure_after_r2SCAN": {"cell_angstrom": [10.5, 10.5, 28.0], "elements": "O Si O O Si Si O O O O O Si O Si O Si O O Si O O O O Si Si O Si O Si O Si O O O Si Si O O Si O O O Si O Si O Si Si Si O O O Si Si O O O Si O O O O O O O Si O O O O O O O O O Hf Hf O O O O O O O O Hf O O O O O O O Hf O O O O O O Hf Hf O O O O Hf O Hf Hf O O O Hf Hf O O O O Hf O O O Hf O Hf O O O Hf Hf Hf O Hf O Hf O Hf Hf Hf Hf O O Hf O O Gd Dy O O O O Gd Dy", "tags": "1000001100100110001011011011110010101011100100010011000011100010000010102122111222221221122212122111122111111221111212211121222222222211112211111111111111", "positions_angstrom": [[8.391, 9.474, 9.629], [5.124, 1.172, 6.234], [5.323, 3.706, 8.572], [8.865, 1.651, 5.937], [7.66, 2.62, 6.456], [10.136, 1.412, 6.907], [7.506, 1.674, 12.423], [3.655, 0.498, 10.338], [8.237, 4.099, 6.203], [4.528, 6.225, 8.578], [2.805, 7.806, 12.26], [8.641, 9.618, 8.064], [7.549, 8.554, 5.212], [3.413, 0.97, 11.851], [3.014, 2.536, 11.952], [0.167, 6.698, 8.598], [8.772, 8.165, 7.362], [3.753, 8.69, 9.039], [2.853, 9.958, 9.382], [9.89, 0.076, 7.785], [9.477, 3.426, 12.574], [4.883, 0.977, 12.576], [0.75, 8.021, 7.802], [9.759, 7.452, 11.575], [1.792, 8.918, 11.824], [2.434, 0.303, 8.098], [7.292, 8.761, 10.583], [0.236, 8.565, 12.265], [2.27, 3.534, 10.893], [3.291, 4.339, 9.962], [5.025, 7.752, 8.623], [9.002, 6.321, 5.394], [6.08, 1.785, 10.293], [10.246, 2.674, 7.936], [9.104, 1.883, 12.137], [6.013, 2.256, 8.769], [9.362, 1.795, 10.488], [3.163, 4.462, 7.175], [10.261, 2.806, 9.574], [1.358, 4.495, 11.825], [6.533, 9.898, 11.416], [3.552, 1.296, 5.854], [1.809, 5.321, 6.872], [2.315, 10.427, 12.512], [9.44, 5.14, 6.422], [1.423, 5.681, 8.425], [2.34, 0.419, 6.488], [10.227, 4.584, 11.742], [8.935, 7.883, 5.753], [7.305, 10.165, 7.339], [1.639, 9.371, 10.267], [9.819, 6.022, 12.334], [4.047, 4.688, 8.567], [1.264, 8.144, 6.253], [5.156, 1.198, 7.872], [0.493, 4.634, 6.152], [6.216, 7.917, 9.721], [6.283, 0.96, 11.68], [9.881, 4.3, 10.151], [9.471, 5.82, 7.899], [0.996, 1.225, 6.082], [10.416, 8.448, 5.349], [8.19, 7.851, 11.572], [2.024, 6.709, 6.006], [6.22, 2.295, 5.744], [6.49, 9.203, 6.291], [7.465, 2.416, 8.06], [5.609, 8.139, 7.147], [10.28, 7.166, 10.066], [2.268, 9.375, 5.966], [1.327, 2.58, 9.98], [5.518, 10.246, 5.557], [4.65, 5.325, 22.375], [8.172, 3.381, 16.636], [7.134, 10.574, 20.607], [8.609, 3.574, 21.994], [9.576, 7.111, 18.268], [0.49, 8.91, 18.614], [0.518, 5.312, 18.809], [1.884, 3.571, 20.608], [4.652, 8.823, 22.371], [7.131, 3.575, 20.612], [9.856, 3.583, 20.407], [4.652, 1.824, 22.372], [3.206, 5.319, 18.59], [6.019, 5.325, 20.902], [4.609, 10.576, 20.414], [8.566, 5.329, 18.382], [5.563, 3.614, 16.726], [1.884, 7.071, 20.61], [2.21, 1.819, 22.422], [9.904, 1.826, 22.36], [3.242, 1.865, 18.505], [0.771, 5.322, 20.893], [5.671, 7.273, 16.775], [7.464, 8.826, 22.423], [2.209, 5.319, 22.423], [5.529, 10.342, 16.842], [5.762, 1.816, 18.67], [8.072, 10.57, 16.714], [1.8, 1.892, 17.106], [0.774, 8.82, 20.891], [4.606, 7.076, 20.416], [5.731, 5.332, 18.735], [8.28, 7.314, 16.675], [0.516, 6.971, 16.846], [6.944, 1.838, 16.948], [0.519, 3.588, 16.837], [4.376, 10.706, 15.19], [0.774, 1.82, 20.89], [7.465, 1.823, 22.422], [8.468, 1.793, 18.525], [2.666, 1.556, 14.879], [4.293, 10.502, 18.417], [4.389, 3.625, 18.341], [2.21, 8.822, 22.422], [3.228, 8.715, 18.495], [7.133, 7.074, 20.612], [1.887, 10.572, 20.605], [1.714, 5.306, 17.242], [5.726, 1.667, 15.136], [2.981, 10.522, 16.831], [9.902, 5.327, 22.368], [9.583, 10.62, 18.237], [9.904, 8.823, 22.363], [8.61, 7.072, 21.995], [4.604, 3.58, 20.417], [9.857, 7.075, 20.406], [7.462, 5.324, 22.425], [3.355, 3.57, 22.001], [8.61, 10.573, 21.992], [6.021, 1.824, 20.9], [9.86, 10.575, 20.406], [3.356, 10.57, 21.998], [2.991, 6.943, 16.633], [9.529, 3.535, 18.242], [0.412, 0.317, 16.577], [4.407, 7.032, 18.294], [3.356, 7.07, 22.001], [6.022, 8.825, 20.9], [1.798, 8.655, 16.999], [5.753, 8.826, 18.83], [0.526, 1.78, 18.723], [7.037, 8.828, 17.208], [8.468, 8.882, 18.628], [1.897, 8.887, 14.989], [7.03, 5.395, 16.82], [0.903, 0.221, 14.409], [2.976, 3.656, 16.679], [4.449, 5.346, 14.285], [9.964, 0.875, 12.991], [4.885, 9.086, 14.376], [3.634, 7.344, 14.299], [4.271, 3.414, 14.888]]}, "notes_on_the_results": {"known_limit": "Where our DFT code holds a lanthanide's 4f shell in the core, it uses pslibrary's PAW files with an added f projector. That projector was set by agreement with VASP, so a repeat in VASP isn't wholly independent. "}, "run_times": ["melt and quench of 2 cells with the learned potential PET-MAD, 64 runs (154 atoms): 1,922 to 4,210 s each on 4 vCPUs (AMD EPYC, Intel Xeon).", "r²SCAN relaxation in VASP, 128 runs (154 atoms): 624 to 10,352 s each on 16 vCPUs (AMD EPYC, Intel Xeon).", "HSE06 single point in VASP, 4 runs (154 atoms): 999 to 1,909 s each on 16 vCPUs (AMD EPYC, Intel Xeon)."]}